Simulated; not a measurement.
{"formula": "V2MoZn", "space_group": "P4/mmm", "property": "magnetic moments under pressure", "method": {"name": "r²SCAN, from cells of slightly less and more volume with the shape and atoms relaxed, at 0 K", "program": "dft", "known_error": "In our tests of r²SCAN on three strongly magnetic metals, the net moment's fall with pressure was within 12% of the measured one in two of them, but three times too small in YFe₂, and in 29 crystals whose d ln m/d ln V was 1 or more, another meta-GGA found no magnetic order in half, and typically differed by a factor of two in the rest."}, "notes": ["The remaining notes are on the crystal's structure and ground state.", "r²SCAN can give a metal moments that are too large, or that the real one lacks, and can choose the wrong order."], "values": {"log_moment_slope_with_log_volume": 5.04, "hydrostatic_bulk_modulus_GPa": 156}, "structure": {"cell": {"a": 3.108, "c": 5.861}, "sites": [["V", "2g", 0, 0, 0.2417], ["Mo", "1c", 0.5, 0.5, 0], ["Zn", "1d", 0.5, 0.5, 0.5]], "relaxed_in": "r²SCAN", "starting_structure": "a calculated one from the Alexandria database"}, "ground_state": {"method": "r²SCAN", "program": "dft", "energy_above_hull_meV_per_atom": 67, "magnetic_order": "antiferromagnetic"}, "notes_on_the_results": {"notes": ["With 2% less and more volume (steps of 0.02 in ln V), and the shape and atoms relaxed, in the same magnetic order, the pressure changes by +3.28 and −2.97 GPa, which is a bulk modulus of 156 GPa. Each 1% of volume changes a by 0.24% and c by 0.52%.", "The integral of the spin density's size, which is 0.55 μB per atom, changes by −10.46% when squeezed and by +9.69% when stretched, so d ln m/d ln V is 5.04."]}, "run_times": {"this_property": ["r²SCAN relaxation in a fixed cell, 5 runs (4 atoms, 3,600 k-points, spin-polarised): from 9 s (1 step) to 44 s (2 steps) on 16 vCPUs, summing to 1.9 min."]}}